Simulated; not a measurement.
{"subject": "A step of wet etching: the Ge–Ge bond of GeH₂(GeH₃)–GeH₃, attacked in water by F⁻, with 6 further water molecules", "context": "The cluster is a free molecule that stands for one site of germanium, with no lattice to hold it. The etchant is met in ammonium fluoride and buffered HF. Clusters and etchants are crossed systematically, so this needn't be a workable etch, and one step's rate isn't a film's etch rate.", "cluster_smiles": "[GeH3][GeH2:1][GeH3:2]", "etchant_smiles": "[F-:3]", "numbered_atoms": "1 is the centre, 2 leaves it, and 3 or an atom like it attacks. Protons on N, O, S and halogens are free to move, so the names are of the starting forms.", "total_charge": -1, "method": {"search": "A learned potential (OrbMol-v2), with a correction for the solvent that we fitted to DFT, searched at random for the complexes, intermediates and saddles, with protons passing directly or by way of the other molecules. It kept only paths on which the named etchant breaks the named bond, though a water may bind the centre too, and which leave the cluster's other bonds whole. So an attack by another of the molecules, on another bond or on a capping group may be faster. Most of that search ran on a quicker network that we taught to copy the potential, which then refined the lowest. All structures are closed shells, so no path by way of radicals, or of the solid's own electrons and holes, was searched.", "structures_and_vibrations": "B3LYP-D4 in PySCF, in a C-PCM continuum of water with SMD's radii (but at least 2 Å for metals), then converged the lowest candidates, followed each saddle downhill to both its ends by relaxations in short steps, and gave the vibrations, by differences of its forces. Its basis is def2-SVP on H to F, and def2-TZVP on heavier atoms without the main groups' f functions, with diffuse functions on N, chalcogens and halogens. Every structure, vibration and energy here is from DFT or beyond. ", "energies": "Final energies are single points by PySCF, in the def2-TZVPD basis with density fitting, in SMD's continuum of water at 25 °C, with SMD18's radii for Br and I and at least 2 Å for each metal. Elements past Kr have def2's scalar-relativistic core potentials, and there is no other relativity, no spin–orbit coupling and no counterpoise correction. The second continuum is C-PCM, with 1.2 times the van der Waals radii (1.32 Å for H, and at least 2.4 Å for metals) and no surface tensions. The values in a vacuum are on the same structures. There most ions with two or more negative charges don't bind their last electrons, which only the basis holds in. CCSD(T) is a composite estimate of its basis limit in a vacuum, with ωB97M-V's solvation energy added: Hartree–Fock in quadruple zeta, MP2's correlation extrapolated from triple and quadruple zeta (both by PySCF), and Psi4's DLPNO-CCSD(T) less its local MP2 in triple zeta, with its normal cut-offs, but for a tight one on pairs and looser ones on triples. The bases are jun-cc-pV(n+d)Z for H, B to F and Al to Cl, cc-pwCVnZ for the d block, and aug-cc-pwCVnZ less its highest diffuse shell for the heavier p block, with core potentials from Cu on. The d block's outer cores and the heavier p block's d shells are correlated, and other cores are frozen. On 14 small reactions of ours, the local approximation was 0.014 eV (0.6% of their mean size) from canonical CCSD(T) on average, and at most 0.04 eV (3%), and bound every complex a little too weakly.", "charges_and_bond_orders": "Charges, Wiberg's bond orders (both in intrinsic atomic orbitals) and frontier levels are ωB97M-V's in SMD. Atoms are numbered by their lines in that point's own structure, and angles are in degrees.", "free_energies": "A free energy adds to each method's energy the zero-point and thermal terms of a rigid rotor and harmonic oscillator, with Grimme's free-rotor entropy for soft modes, at 1 mol/L. Each state is the lowest arrangement that was found for it, with no symmetry number or entropy of conformers, so values are for one bond. Changes of conformer and of hydrogen bonds, the moves of protons away from an intermediate's centre or within the reactants' and products' complexes, and a metal's uptake of water are all taken to be fast.", "barriers_and_rates": "The barrier is the largest rise in free energy along the path, from the separate reactants, their complex, or any intermediate that is reached before that rise's top. B3LYP-D4, with estimated thermal terms, judges which minima off the path are so reached. But where such a minimum seemed deep enough to raise the barrier, and its way in lay within about 30 kJ/mol of that top, ωB97M-V at 25 °C settles it for all methods. Every method's barrier is along the path that is lowest by ωB97M-V, which needn't be its own lowest. Rates are Eyring's, with no tunnelling or recrossing. The continuum is that of pure water at 25 °C at every temperature, which is a rough stand-in for a hot or concentrated bath, and its own entropy is counted in the energy. Bringing molecules together costs a gas's entropy here, so a barrier from the separate reactants probably grows too fast with temperature, by roughly 15 kJ/mol in 100 K, and these rates give no reliable activation energy."}, "known_errors": "These calculations missed their check against measurements, in every method. On 31 measured rates of molecules in water, ωB97M-V's barriers are 13 kJ/mol (17%) off on average, which is over a hundredfold in rate. It orders 49 of 53 clearly different pairs of molecules' rates rightly, but its differences are about as far off as the measured ones are large. Against 19 etch rates of Si, Ge and their compounds, each taken as one site's barrier, it's 27 kJ/mol (30%) off, and orders only 16 of 21 clear pairs rightly, so it doesn't predict selectivities. Its 22 activation energies are 30 kJ/mol (51%) too low on average. No molecule tested an oxidation, fluoride's attack on Si, or any bond of Si or Ge but Si–O, and nothing tested HfO₂, ZrO₂, a low-k film or any III–V compound but AlN. For bonds of Ge, ωB97M-V rightly makes SiGe slower than Si in TMAH, but with a barrier 40 kJ/mol (46%) too high. That of Ge in H₂O₂ is 57 (83%) too high, which wrongly makes it slower than Si there, though it really etches far faster. In our own tests, three new searches in place of the one, with an earlier and less thorough way of following them up, moved 102 barriers by 4 kJ/mol (6%) on average, 13 of them by over 10, and by at most 26. Converging and vibrating the structures again in a triple-zeta basis on every atom moved 21 smaller cases' barriers by 1.2 kJ/mol (1.4%) on average, and by at most 4. The forces leave out the grid's response. Adding it, on a finer grid, moved 34 structures' free energies by 0.3 kJ/mol on average (0.4% of a typical barrier), and by at most 3.", "separate_reactants": {"about": "The zero of every level is the cluster alone at 1 mol/L, and the etchant together with its waters at 1 mol/L, each in the continuum. The etchant's waters are arranged as in a further search, for forms with fewer hydrogen bonds, whose softer vibrations lower the free energy. ", "cluster": {"centre": "Ge2", "centre's_charge": 0.15, "centre's_neighbours": [{"atoms": "Ge2–Ge3", "group": "GeH₃, which leaves", "length_ang": 2.437, "bond_order": 0.99, "charge": 0.28}, {"atoms": "Ge2–Ge1", "group": "GeH₃", "length_ang": 2.437, "bond_order": 0.99, "charge": 0.28, "angle_from_the_leaving_atom": 111}, {"atoms": "Ge2–H7", "group": "H", "length_ang": 1.546, "bond_order": 0.97, "charge": -0.08, "angle_from_the_leaving_atom": 110}, {"atoms": "Ge2–H8", "group": "H", "length_ang": 1.546, "bond_order": 0.97, "charge": -0.08, "angle_from_the_leaving_atom": 110}], "highest_filled_eV": -9.348, "lowest_empty_eV": 1.337}, "etchant_with_its_waters": {"molecules": "F⁻ + 6 H₂O", "highest_filled_eV": -11.14, "imaginary_modes_counted_as_real_per_cm": ["4i"]}}, "mechanism": "direct: no adduct of the new group was found to lie on the path", "lowest_path_found": [{"point": "the reactants' complex", "molecules": "Ge₃H₈ + F⁻ + 6 H₂O", "free_energy_at_25_C_kJ_per_mol": {"ωB97M-V": 38.6, "PBE0-D3(BJ)": 35.0, "r²SCAN-D4": 36.3, "LC-ωPBE-D3(BJ)": 38.5, "ωB97M-V in C-PCM": 50.3}, "energy_without_thermal_terms_by_ωB97M-V_kJ_per_mol": -35.6, "centre": "Ge2", "centre's_charge": 0.14, "centre's_neighbours": [{"atoms": "Ge2–Ge3", "group": "GeH₃, which leaves", "length_ang": 2.437, "bond_order": 1.0, "charge": 0.26}, {"atoms": "Ge2–Ge1", "group": "GeH₃", "length_ang": 2.435, "bond_order": 1.0, "charge": 0.27, "angle_from_the_leaving_atom": 111}, {"atoms": "Ge2–H14", "group": "H", "length_ang": 1.547, "bond_order": 0.97, "charge": -0.07, "angle_from_the_leaving_atom": 109}, {"atoms": "Ge2–H15", "group": "H", "length_ang": 1.542, "bond_order": 0.96, "charge": -0.08, "angle_from_the_leaving_atom": 110}]}, {"point": "held point 1", "what": "No lower saddle was found for this part, in which Ge2–F4 forms and Ge2–Ge3 breaks. In its place this is the structure relaxed with Ge2–Ge3 held apart, from which DFT falls to the bonded side when it's let go.", "force_left_on_that_bond_eV_per_ang": 0.13, "free_energy_at_25_C_kJ_per_mol": {"ωB97M-V": 145.5, "PBE0-D3(BJ)": 148.7, "r²SCAN-D4": 148.4, "LC-ωPBE-D3(BJ)": 165.8, "ωB97M-V in C-PCM": 141.2}, "energy_without_thermal_terms_by_ωB97M-V_kJ_per_mol": 77.9, "note": "By ωB97M-V, with the thermal terms, it lies under a neighbouring minimum, and so is no barrier from that side.", "centre": "Ge2", "centre's_charge": 0.71, "centre's_neighbours": [{"atoms": "Ge2–Ge3", "group": "GeH₃, which leaves", "length_ang": 3.996, "bond_order": 0.06, "charge": -0.4}, {"atoms": "Ge2–Ge1", "group": "GeH₃", "length_ang": 2.437, "bond_order": 0.97, "charge": 0.26, "angle_from_the_leaving_atom": 73}, {"atoms": "Ge2–F4", "group": "F", "length_ang": 1.845, "bond_order": 0.55, "charge": -0.6, "hydrogen_bonds_accepted": 1, "angle_from_the_leaving_atom": 173}, {"atoms": "Ge2–H14", "group": "H", "length_ang": 1.538, "bond_order": 0.94, "charge": -0.08, "angle_from_the_leaving_atom": 86}, {"atoms": "Ge2–H15", "group": "H", "length_ang": 1.529, "bond_order": 0.94, "charge": -0.09, "angle_from_the_leaving_atom": 76}], "other_imaginary_modes_counted_as_real_per_cm": ["13i"]}, {"point": "intermediate 1", "what": "an intermediate with the bond broken and a new group on the centre", "molecules": "Ge₂H₅F + GeH₃⁻ + 6 H₂O", "free_energy_at_25_C_kJ_per_mol": {"ωB97M-V": 148.1, "PBE0-D3(BJ)": 148.7, "r²SCAN-D4": 147.1, "LC-ωPBE-D3(BJ)": 171.5, "ωB97M-V in C-PCM": 145.1}, "energy_without_thermal_terms_by_ωB97M-V_kJ_per_mol": 73.1, "centre": "Ge2", "centre's_charge": 0.65, "centre's_neighbours": [{"atoms": "Ge2–Ge3", "group": "GeH₃, which leaves", "length_ang": 3.552, "bond_order": 0.09, "charge": -0.33}, {"atoms": "Ge2–Ge1", "group": "GeH₃", "length_ang": 2.432, "bond_order": 0.97, "charge": 0.28, "angle_from_the_leaving_atom": 88}, {"atoms": "Ge2–F4", "group": "F", "length_ang": 1.894, "bond_order": 0.47, "charge": -0.62, "hydrogen_bonds_accepted": 1, "angle_from_the_leaving_atom": 161}, {"atoms": "Ge2–H14", "group": "H", "length_ang": 1.536, "bond_order": 0.94, "charge": -0.08, "angle_from_the_leaving_atom": 93}, {"atoms": "Ge2–H15", "group": "H", "length_ang": 1.53, "bond_order": 0.94, "charge": -0.09, "angle_from_the_leaving_atom": 65}]}, {"point": "held point 2", "what": "No lower saddle was found for this part, in which Ge2–O7 forms. In its place this is the structure relaxed with Ge2–O7 held apart, from which DFT falls to the bonded side when it's let go.", "force_left_on_that_bond_eV_per_ang": 0.08, "free_energy_at_25_C_kJ_per_mol": {"ωB97M-V": 150.0, "PBE0-D3(BJ)": 157.0, "r²SCAN-D4": 155.5, "LC-ωPBE-D3(BJ)": 171.7, "ωB97M-V in C-PCM": 151.2}, "energy_without_thermal_terms_by_ωB97M-V_kJ_per_mol": 88.3, "centre": "Ge2", "centre's_charge": 0.72, "centre's_neighbours": [{"atoms": "Ge2–Ge3", "group": "GeH₃, which leaves", "length_ang": 6.08, "bond_order": 0, "charge": -0.39}, {"atoms": "Ge2–Ge1", "group": "GeH₃", "length_ang": 2.437, "bond_order": 0.97, "charge": 0.27, "angle_from_the_leaving_atom": 36}, {"atoms": "Ge2–F4", "group": "F", "length_ang": 1.848, "bond_order": 0.54, "charge": -0.58, "hydrogen_bonds_accepted": 2, "angle_from_the_leaving_atom": 84}, {"atoms": "Ge2–O7", "group": "OH₂", "length_ang": 3.457, "bond_order": 0, "charge": -0.84, "hydrogen_bonds_accepted": 0, "angle_from_the_leaving_atom": 95}, {"atoms": "Ge2–H14", "group": "H", "length_ang": 1.535, "bond_order": 0.94, "charge": -0.08, "angle_from_the_leaving_atom": 95}, {"atoms": "Ge2–H15", "group": "H", "length_ang": 1.538, "bond_order": 0.95, "charge": -0.08, "angle_from_the_leaving_atom": 151}]}, {"point": "intermediate 2", "what": "an intermediate with the bond broken and a new group on the centre", "molecules": "Ge₂H₇OF + GeH₃⁻ + 5 H₂O", "free_energy_at_25_C_kJ_per_mol": {"ωB97M-V": 142.7, "PBE0-D3(BJ)": 150.9, "r²SCAN-D4": 145.7, "LC-ωPBE-D3(BJ)": 166.5, "ωB97M-V in C-PCM": 135.4}, "energy_without_thermal_terms_by_ωB97M-V_kJ_per_mol": 74.2, "centre": "Ge2", "centre's_charge": 0.7, "centre's_neighbours": [{"atoms": "Ge2–Ge3", "group": "GeH₃, which leaves", "length_ang": 6.099, "bond_order": 0, "charge": -0.39}, {"atoms": "Ge2–Ge1", "group": "GeH₃", "length_ang": 2.435, "bond_order": 0.97, "charge": 0.27, "angle_from_the_leaving_atom": 36}, {"atoms": "Ge2–F4", "group": "F", "length_ang": 1.929, "bond_order": 0.43, "charge": -0.61, "hydrogen_bonds_accepted": 2, "angle_from_the_leaving_atom": 81}, {"atoms": "Ge2–O7", "group": "OH₂", "length_ang": 2.37, "bond_order": 0.23, "charge": -0.74, "hydrogen_bonds_accepted": 0, "angle_from_the_leaving_atom": 102}, {"atoms": "Ge2–H14", "group": "H", "length_ang": 1.531, "bond_order": 0.94, "charge": -0.09, "angle_from_the_leaving_atom": 92}, {"atoms": "Ge2–H15", "group": "H", "length_ang": 1.534, "bond_order": 0.94, "charge": -0.09, "angle_from_the_leaving_atom": 153}]}, {"point": "saddle 1", "what": "Between the two ends of its descents, H22 moves from O6 to Ge3.", "unstable_mode_per_cm": "1363i", "that_mode_mostly_changes": ["O6–H22", "Ge3–H22"], "free_energy_at_25_C_kJ_per_mol": {"ωB97M-V": 164.6, "PBE0-D3(BJ)": 163.0, "r²SCAN-D4": 151.6, "LC-ωPBE-D3(BJ)": 177.8, "ωB97M-V in C-PCM": 151.1}, "energy_without_thermal_terms_by_ωB97M-V_kJ_per_mol": 103.5, "centre": "Ge2", "centre's_charge": 0.69, "centre's_neighbours": [{"atoms": "Ge2–Ge3", "group": "GeH₃, which leaves", "length_ang": 4.24, "bond_order": 0, "charge": -0.1}, {"atoms": "Ge2–Ge1", "group": "GeH₃", "length_ang": 2.427, "bond_order": 0.97, "charge": 0.26, "angle_from_the_leaving_atom": 136}, {"atoms": "Ge2–F4", "group": "F", "length_ang": 2.019, "bond_order": 0.34, "charge": -0.67, "hydrogen_bonds_accepted": 1, "angle_from_the_leaving_atom": 133}, {"atoms": "Ge2–O6", "group": "OH₂", "length_ang": 2.108, "bond_order": 0.38, "charge": -0.76, "hydrogen_bonds_accepted": 1, "angle_from_the_leaving_atom": 44}, {"atoms": "Ge2–H14", "group": "H", "length_ang": 1.53, "bond_order": 0.94, "charge": -0.1, "angle_from_the_leaving_atom": 59}, {"atoms": "Ge2–H15", "group": "H", "length_ang": 1.536, "bond_order": 0.94, "charge": -0.1, "angle_from_the_leaving_atom": 78}], "other_changing_bonds": [{"atoms": "Ge3–H22", "length_ang": 1.834, "bond_order": 0.57}, {"atoms": "O6–H22", "length_ang": 1.263, "bond_order": 0.37}], "other_imaginary_modes_counted_as_real_per_cm": ["13i"]}, {"point": "the products' complex", "molecules": "Ge₂H₆OF⁻ + GeH₄ + 5 H₂O", "free_energy_at_25_C_kJ_per_mol": {"ωB97M-V": 69.1, "PBE0-D3(BJ)": 84.1, "r²SCAN-D4": 72.2, "LC-ωPBE-D3(BJ)": 75.2, "ωB97M-V in C-PCM": 68.5}, "energy_without_thermal_terms_by_ωB97M-V_kJ_per_mol": 5.9, "centre": "Ge2", "centre's_charge": 0.69, "centre's_neighbours": [{"atoms": "Ge2–Ge3", "group": "GeH₄, which leaves", "length_ang": 4.53, "bond_order": 0, "charge": 0.38}, {"atoms": "Ge2–Ge1", "group": "GeH₃", "length_ang": 2.429, "bond_order": 0.97, "charge": 0.25}, {"atoms": "Ge2–F4", "group": "F", "length_ang": 2.341, "bond_order": 0.18, "charge": -0.69, "hydrogen_bonds_accepted": 2}, {"atoms": "Ge2–O6", "group": "OH", "length_ang": 1.918, "bond_order": 0.58, "charge": -0.89, "hydrogen_bonds_accepted": 1}, {"atoms": "Ge2–H14", "group": "H", "length_ang": 1.529, "bond_order": 0.94, "charge": -0.1}, {"atoms": "Ge2–H15", "group": "H", "length_ang": 1.539, "bond_order": 0.93, "charge": -0.1}], "imaginary_modes_counted_as_real_per_cm": ["18i"]}], "barrier": {"at_25_C_kJ_per_mol": {"ωB97M-V": 164.6, "PBE0-D3(BJ)": 163.0, "r²SCAN-D4": 155.5, "LC-ωPBE-D3(BJ)": 177.8, "ωB97M-V in C-PCM": 151.2}, "range_over_the_methods_kJ_per_mol": 26.6, "that_range_as_percent_of_ωB97M-V's_barrier": 16, "by_ωB97M-V_it_runs": "from the separate reactants to saddle 1", "its_parts_by_ωB97M-V_kJ_per_mol": {"energy_in_a_vacuum": 27.5, "the_continuum": 75.9, "zero_point_energy": -3.3, "thermal_enthalpy": -5.4, "minus_T_times_entropy": 69.8}, "the_same_rise_by_the_structures'_B3LYP-D4_kJ_per_mol": 169.2}, "rates": [{"celsius": 25, "barrier_by_ωB97M-V_kJ_per_mol": 164.6, "log10_of_the_rate_per_second_with_1_mol_per_L_of_etchant": {"ωB97M-V": -16.0, "PBE0-D3(BJ)": -15.8, "r²SCAN-D4": -14.5, "LC-ωPBE-D3(BJ)": -18.4, "ωB97M-V in C-PCM": -13.7}, "log10_of_the_dilute_rate_constant_from_the_separate_reactants_by_ωB97M-V_L_per_mol_s": -16.0}, {"celsius": 80, "barrier_by_ωB97M-V_kJ_per_mol": 177.0, "log10_of_the_rate_per_second_with_1_mol_per_L_of_etchant": {"ωB97M-V": -13.3, "PBE0-D3(BJ)": -13.1, "r²SCAN-D4": -11.8, "LC-ωPBE-D3(BJ)": -15.3, "ωB97M-V in C-PCM": -11.3}}], "another_path": {"mechanism": "direct: no adduct of the new group was found to lie on the path", "points": ["the reactants' complex", "held point 1", "intermediate 1", {"point": "saddle 2", "what": "Between the two ends of its descents, Ge2–O6 forms and H22 moves from O6 to Ge3.", "unstable_mode_per_cm": "1404i", "that_mode_mostly_changes": ["O6–H22", "Ge3–H22"], "free_energy_at_25_C_kJ_per_mol": {"ωB97M-V": 168.4, "PBE0-D3(BJ)": 169.7, "r²SCAN-D4": 158.6, "LC-ωPBE-D3(BJ)": 181.4, "ωB97M-V in C-PCM": 154.2}, "energy_without_thermal_terms_by_ωB97M-V_kJ_per_mol": 107.2, "centre": "Ge2", "centre's_charge": 0.69, "centre's_neighbours": [{"atoms": "Ge2–Ge3", "group": "GeH₃, which leaves", "length_ang": 4.629, "bond_order": 0, "charge": -0.09}, {"atoms": "Ge2–Ge1", "group": "GeH₃", "length_ang": 2.432, "bond_order": 0.97, "charge": 0.25, "angle_from_the_leaving_atom": 61}, {"atoms": "Ge2–F4", "group": "F", "length_ang": 1.986, "bond_order": 0.37, "charge": -0.68, "hydrogen_bonds_accepted": 1, "angle_from_the_leaving_atom": 148}, {"atoms": "Ge2–O6", "group": "OH₂", "length_ang": 2.16, "bond_order": 0.35, "charge": -0.77, "hydrogen_bonds_accepted": 1, "angle_from_the_leaving_atom": 34}, {"atoms": "Ge2–H14", "group": "H", "length_ang": 1.533, "bond_order": 0.94, "charge": -0.1, "angle_from_the_leaving_atom": 117}, {"atoms": "Ge2–H15", "group": "H", "length_ang": 1.536, "bond_order": 0.94, "charge": -0.1, "angle_from_the_leaving_atom": 90}], "other_changing_bonds": [{"atoms": "Ge3–H22", "length_ang": 1.829, "bond_order": 0.57}, {"atoms": "O6–H22", "length_ang": 1.272, "bond_order": 0.36}]}, "the products' complex"], "barrier_at_25_C_kJ_per_mol": {"ωB97M-V": 168.4, "PBE0-D3(BJ)": 169.7, "r²SCAN-D4": 158.6, "LC-ωPBE-D3(BJ)": 181.4, "ωB97M-V in C-PCM": 154.2}}, "net_reaction": {"about": "That bond's reaction with the neutral reagent, between separate molecules in the continuum with no explicit water, each at 1 mol/L but for water, which is pure. Against eight measured equilibria, ωB97M-V's net reactions are 28 kJ/mol (109%) too favourable for the four in which HF replaces a borate's OH, and 6 (47%) off on average for the rest. Against the NBS tables (Wagman et al., J. Phys. Chem. Ref. Data 11, Suppl. 2, 1982), ωB97M-V in SMD hydrates a lone HF 14 kJ/mol (43%) too weakly, and a water 4 kJ/mol (16%) too strongly, which by itself makes the side with HF too high.", "smiles": "F + [GeH3][GeH2][GeH3] >> [F][GeH2][GeH3] + [GeH4]", "free_energy_at_25_C_kJ_per_mol": {"ωB97M-V": -25.9, "PBE0-D3(BJ)": -11.1, "r²SCAN-D4": -23.6, "LC-ωPBE-D3(BJ)": -20.6, "CCSD(T)": -14.6, "ωB97M-V in C-PCM": -20.6}, "energy_without_thermal_terms_by_ωB97M-V_kJ_per_mol": -13.9}, "other_saddles_or_held_points": {"about": "These are the structures' own B3LYP-D4 energies, with no thermal terms, above the reactants' complex. None is on the paths above.", "list": [{"between": ["the products' complex", "an intermediate with the bond broken and a new group on the centre"], "is_a_saddle": true, "energy_kJ_per_mol": 161.1, "changing_bonds_ang": ["Ge–H 1.91", "O–H 1.19"]}, {"between": ["intermediate 2", "an intermediate with the bond broken and a new group on the centre"], "is_a_saddle": true, "energy_kJ_per_mol": 165.5, "changing_bonds_ang": ["O–H 1.41", "O–H 1.19", "O–H 1.22", "O–H 1.07"]}]}, "starts_in_the_search": 9390, "series": ["Ge–GeH₃, with H or GeH₃ on the centre, in which what changes is the number of GeH₃ groups on the centre", "Ge(GeH₃)–GeH₃, with H or OH on the centre, in which what changes is the number of OH groups on the centre", "Ge(GeH₃)–GeH₃, with H or F on the centre, in which what changes is the number of F groups on the centre", "MH₂ with two M′H₃ groups, one of which leaves, in which what changes is the elements M and M′", "GeH₂(GeH₃)–GeH₃ with each etchant"], "structures_ang": {"the separate cluster": ["Ge 0.078 -1.775 1.013", "Ge -0.942 0.286 0.205", "Ge 0.616 1.564 -1.163", "H 1.325 -1.458 1.865", "H -0.905 -2.591 1.881", "H 0.518 -2.656 -0.175", "H -2.202 -0.053 -0.624", "H -1.400 1.145 1.406", "H -0.028 2.865 -1.689", "H 1.074 0.728 -2.376", "H 1.867 1.945 -0.344"], "the reactants' complex": ["Ge 3.534 1.031 -0.275", "Ge 2.126 -0.667 -1.306", "Ge 0.502 0.344 -2.815", "F -2.412 0.395 0.214", "O -3.246 1.484 -2.018", "O -2.879 -0.449 2.717", "O -0.706 -2.288 2.377", "O -0.175 1.524 0.928", "O -1.556 -2.027 -0.280", "O 1.159 -0.216 2.542", "H 2.678 2.175 0.305", "H 4.485 1.638 -1.329", "H 4.393 0.443 0.864", "H 3.014 -1.651 -2.104", "H 1.401 -1.488 -0.220", "H -0.630 -0.640 -3.180", "H -0.136 1.594 -2.174", "H 1.196 0.785 -4.122", "H -2.432 1.647 -2.518", "H -2.931 1.072 -1.170", "H -2.783 -0.084 1.806", "H -2.171 -1.128 2.753", "H -0.941 -2.279 1.420", "H -0.006 -1.601 2.463", "H 0.337 1.691 0.122", "H -1.024 1.104 0.619", "H -0.778 -1.945 -0.851", "H -1.878 -1.094 -0.152", "H 1.164 0.189 3.422", "H 0.696 0.442 1.961"], "held point 1": ["Ge -0.953 -2.576 -1.304", "Ge 0.301 -0.538 -1.761", "Ge -3.319 0.554 -0.472", "F 2.006 -1.131 -2.145", "O 3.251 -0.931 0.365", "O 3.018 1.742 0.957", "O -0.911 2.945 -0.974", "O -0.715 0.018 2.262", "O 1.153 -1.948 1.801", "O 0.423 2.401 1.440", "H -1.951 -2.844 -2.444", "H -1.704 -2.451 0.030", "H 0.055 -3.739 -1.218", "H -0.051 0.227 -3.048", "H 0.581 0.394 -0.581", "H -4.595 1.433 -0.067", "H -4.171 -0.640 -1.105", "H -3.193 -0.144 0.969", "H 3.176 0.039 0.545", "H 2.964 -1.033 -0.563", "H 3.319 2.303 0.226", "H 2.068 1.998 1.104", "H -0.315 2.718 -1.705", "H -1.566 2.200 -0.959", "H -0.094 -0.716 2.034", "H -1.503 -0.116 1.703", "H 0.833 -2.728 1.323", "H 1.914 -1.609 1.262", "H -0.027 2.618 0.591", "H 0.005 1.555 1.734"], "intermediate 1": ["Ge -1.005 -3.148 -1.324", "Ge -0.075 -0.949 -1.788", "Ge -3.131 0.456 -0.646", "F 1.760 -1.403 -1.902", "O 2.728 -1.041 0.637", "O 2.594 1.703 1.007", "O -0.986 2.870 0.536", "O 0.247 1.338 2.505", "O 0.399 -1.341 2.064", "O 1.184 2.827 -1.143", "H 0.047 -4.231 -1.641", "H -2.257 -3.383 -2.187", "H -1.390 -3.238 0.164", "H -0.220 -0.346 -3.194", "H 0.063 0.076 -0.661", "H -4.439 -0.214 -1.289", "H -2.146 -0.297 -1.707", "H -2.941 -0.699 0.449", "H 2.751 -0.056 0.719", "H 2.478 -1.204 -0.297", "H 2.195 2.098 0.197", "H 1.838 1.659 1.634", "H -1.719 2.326 0.163", "H -0.625 2.321 1.270", "H 0.120 1.513 3.450", "H 0.215 0.351 2.401", "H -0.291 -1.653 1.458", "H 1.227 -1.316 1.518", "H 1.027 2.126 -1.794", "H 0.352 2.855 -0.602"], "held point 2": ["Ge 0.831 -0.169 1.668", "Ge 0.615 2.196 1.126", "Ge -0.143 -3.454 -0.988", "F 1.663 2.403 -0.383", "O 3.462 0.318 -1.146", "O 1.649 -1.175 -2.701", "O -1.744 1.892 3.634", "O 0.066 1.064 -2.336", "O -1.941 -0.060 -0.804", "O -3.129 0.945 1.436", "H -0.389 -0.614 2.491", "H 0.922 -0.972 0.365", "H 2.113 -0.361 2.499", "H -0.735 2.703 0.601", "H 1.271 3.200 2.089", "H -0.938 -4.793 -1.367", "H 0.389 -4.009 0.416", "H -1.430 -2.744 -0.334", "H 2.868 -0.246 -1.687", "H 2.890 1.048 -0.850", "H 1.880 -1.501 -3.585", "H 1.158 -1.927 -2.258", "H 0.639 1.628 -1.787", "H -2.203 1.552 2.828", "H 0.626 0.278 -2.540", "H -1.206 0.364 -1.312", "H -1.662 -0.986 -0.677", "H -1.122 1.187 3.867", "H -3.753 1.609 1.105", "H -2.649 0.623 0.631"], "intermediate 2": ["Ge 0.731 -0.165 1.666", "Ge 0.352 2.201 1.238", "Ge -0.158 -3.406 -1.108", "F 1.600 2.367 -0.224", "O 3.456 0.444 -0.986", "O 1.736 -1.079 -2.645", "O -1.330 2.190 2.907", "O 0.106 1.131 -2.229", "O -1.994 -0.034 -0.842", "O -3.141 0.792 1.498", "H 0.926 -0.918 0.342", "H 2.007 -0.307 2.521", "H -0.455 -0.768 2.437", "H -0.838 2.699 0.414", "H 1.028 3.248 2.133", "H -0.940 -4.729 -1.563", "H 0.297 -4.004 0.306", "H -1.475 -2.710 -0.499", "H 2.905 -0.132 -1.557", "H 2.834 1.128 -0.671", "H 1.991 -1.365 -3.536", "H 1.225 -1.845 -2.255", "H 0.655 1.649 -1.608", "H -2.046 1.639 2.482", "H 0.670 0.356 -2.455", "H -1.234 0.408 -1.296", "H -1.726 -0.969 -0.758", "H -1.067 1.703 3.704", "H -3.428 -0.032 1.920", "H -2.687 0.506 0.663"], "saddle 1": ["Ge -0.265 2.372 1.782", "Ge 0.652 1.632 -0.339", "Ge -0.839 -0.324 -3.793", "F 2.514 1.879 0.403", "O 1.096 -2.138 1.649", "O -1.251 1.250 -1.163", "O -0.315 -2.565 -0.728", "O -1.188 -1.143 2.753", "O 3.144 -0.278 1.761", "O -2.297 -0.896 0.209", "H 0.077 3.862 1.997", "H -1.796 2.207 1.851", "H 0.370 1.572 2.938", "H 0.970 0.161 -0.620", "H 0.960 2.651 -1.445", "H -2.053 -0.934 -4.591", "H -0.023 0.319 -4.977", "H 0.016 -1.633 -3.566", "H 1.816 -1.465 1.605", "H 0.750 -2.244 0.734", "H -1.772 2.054 -1.327", "H -1.134 0.660 -2.274", "H -0.035 -2.216 -1.590", "H -1.069 -1.982 -0.458", "H -0.310 -1.471 2.423", "H -0.988 -0.315 3.213", "H 2.954 0.545 1.240", "H 3.966 -0.630 1.386", "H -1.961 -0.874 1.135", "H -1.989 -0.058 -0.209"], "the products' complex": ["Ge 1.463 -2.443 -1.510", "Ge 0.246 -0.358 -1.776", "Ge -2.626 1.693 1.065", "F 2.335 0.486 -1.143", "O 1.203 2.783 1.886", "O -1.524 -0.996 -2.146", "O 2.019 3.086 -0.847", "O -0.024 -1.745 1.845", "O 1.965 0.208 1.454", "O -2.217 -2.082 0.208", "H 0.503 -3.654 -1.589", "H 2.500 -2.592 -2.646", "H 2.218 -2.518 -0.170", "H -0.184 0.471 -0.565", "H 0.519 0.449 -3.059", "H -3.786 2.340 1.845", "H -1.838 0.762 2.000", "H -1.693 2.798 0.539", "H 0.235 2.822 1.865", "H 1.420 1.818 1.792", "H -1.522 -1.646 -2.865", "H -3.191 0.891 -0.118", "H 2.153 2.117 -1.010", "H 1.725 3.117 0.087", "H 0.470 -2.571 1.731", "H -0.799 -1.836 1.237", "H 2.136 0.270 0.478", "H 1.238 -0.449 1.546", "H -2.016 -1.700 -0.692", "H -2.925 -1.521 0.559"], "saddle 2": ["Ge 1.907 -0.426 0.069", "Ge 1.448 1.954 -0.127", "Ge 0.002 -0.927 -3.449", "F 2.794 2.385 1.267", "O -0.832 -2.531 2.051", "O -0.100 1.540 -1.576", "O -2.173 -1.963 -0.291", "O -0.791 0.232 2.570", "O 1.498 1.538 3.525", "O -2.042 0.755 0.102", "H 2.449 -0.752 1.474", "H 0.664 -1.284 -0.205", "H 2.992 -0.808 -0.962", "H 0.366 2.670 0.690", "H 2.198 2.794 -1.172", "H -0.648 -0.873 -4.883", "H 1.393 -1.577 -3.797", "H -0.742 -2.194 -2.867", "H -1.449 -3.013 2.620", "H -1.312 -2.416 1.193", "H -0.296 2.314 -2.129", "H -0.026 0.557 -2.380", "H -1.654 -2.125 -1.097", "H -2.182 -0.979 -0.199", "H -0.750 -0.747 2.480", "H -1.218 0.523 1.735", "H 2.012 1.850 2.749", "H 0.718 1.078 3.140", "H -1.389 1.113 -0.561", "H -2.832 1.311 0.030"]}, "run_times": ["search by a learned potential (OrbMol-v2) plus a model of solvation (30 atoms): 1,234 s on 32 vCPUs (AMD EPYC).", "convergence of saddles, with the descents to their ends, by B3LYP-D4 in C-PCM water, in PySCF, 7 runs (30 atoms): 741 to 1,312 s each on 16 vCPUs (AMD EPYC, Intel Xeon).", "relaxation of the lowest candidates by B3LYP-D4 in C-PCM water, in PySCF, 4 runs (30 atoms): 454 to 930 s each on 16 vCPUs (AMD EPYC, Intel Xeon).", "vibrations by B3LYP-D4 in C-PCM water, in PySCF, 8 runs (30 atoms): 649 to 1,391 s each on 32 vCPUs (AMD EPYC, Intel Xeon).", "def2-TZVPD single points in PySCF, in four functionals in SMD water, and in ωB97M-V also in C-PCM and a vacuum, 12 runs (30 atoms): 675 to 1,286 s each on 8 vCPUs (AMD EPYC, Intel Xeon).", "search by a learned potential (OrbMol-v2) plus a model of solvation, 2 runs (11 to 19 atoms): 83 to 645 s each on 16 vCPUs (AMD EPYC).", "relaxation of the lowest candidates by B3LYP-D4 in C-PCM water, in PySCF, 5 runs (2 to 19 atoms): 12 to 289 s each on 4 vCPUs (AMD EPYC).", "vibrations by B3LYP-D4 in C-PCM water, in PySCF, 4 runs (2 to 11 atoms): 7 to 227 s each on 4 vCPUs (AMD EPYC).", "vibrations by B3LYP-D4 in C-PCM water, in PySCF (19 atoms): 385 s on 16 vCPUs (AMD EPYC).", "search by a learned potential (OrbMol-v2) plus a model of solvation, 3 runs (2 to 8 atoms): 11 to 151 s each on 4 vCPUs (AMD EPYC).", "def2-TZVPD single points in PySCF, in four functionals in SMD water, and in ωB97M-V also in C-PCM and a vacuum, 5 runs (2 to 19 atoms): 11 to 246 s each on 4 vCPUs (AMD EPYC)."]}